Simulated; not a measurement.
{"film": "Ni", "face": "Ni(111)", "precursor": "Ni(EtCp)2", "co_reactants": ["NH3", "H2"], "abbreviations": {"EtCpH": "1-ethylcyclopentadiene, C7H10", "EtCp": "ethylcyclopentadienyl, C7H9"}, "about": "A calculated cycle of thermal atomic layer deposition (ALD), in growth on one face of the film itself, so it says nothing of nucleation on another material. Its values are calculated, and use a measurement only where they say so. The precursor and the process may never have been tried, and volatility wasn't calculated. * marks an adsorbed species, (g) a gas and (s) a solid. Formulas show which atoms are joined, and no multiple bonds.", "caveat": "In rev-vdW-DF2's tests of this slab with Cl, CO and an adatom, a finer k-mesh than the energies' moved an energy of adsorption by up to 0.01 eV (0.8%), a wider cell (where the site was the same) by 0.007 eV (0.4%), and more held layers by 0.01 eV (0.6%), where the percentages are of those energies' mean size. r²SCAN+rVV10 makes the clean slab a stronger magnet than rev-vdW-DF2 does (0.81 μB an atom against 0.65), and can stand apart on it: counted from CH₄ and H₂, it puts a C atom 0.48 eV higher, against at most 0.13 on the pure metals without spin.", "series": ["Thermal ALD on Ni(111) with NH3 and then H2, in which the metal's precursor changes", "Thermal ALD on Ni(111) from Ni(EtCp)2, in which the co-reactant changes", "Thermal ALD from Ni(EtCp)2 and NH3 and then H2, in which the film or its face changes"], "conditions": "Ni(EtCp)2 at 10 Pa for 2 s, then NH3 at 100 Pa for 10 s, then H2 at 100 Pa for 10 s, each followed by 5 s in vacuum.", "method": {"slab": "The slab was cut from the crystal at rev-vdW-DF2's lattice (a = 3.497 Å), and is 6.1 Å thick, with its lowest 50% of atoms held. It's a magnet in rev-vdW-DF2, with up to 0.7 μB on an atom, and the learned potentials that proposed its structures take no spin.", "dft": "Plane-wave PAW DFT in our DFT code. Each adsorbed fragment and each step was calculated alone on a slab about 11 to 14 Å wide. Learned potentials proposed poses and paths, and rev-vdW-DF2 gave the structures and the adsorbates' harmonic vibrations. r²SCAN+rVV10, optB88-vdW and RPBE are single points on those. optB88-vdW is close kin to rev-vdW-DF2, so their agreement shows little. RPBE has no dispersion, and can leave a molecule unbound on those structures, which acts as a false barrier to its landing, so its kinetics means little for bulky precursors.", "network": "The steps were listed by rule: the loss of each ligand, the scissions of small fragments, chosen transfers of H and of ligands, and the ways to volatile products. A step outside that list may be faster. A metal complex or silane that any of our cycles doses is taken only in the pose in which it lands, even where a step makes it on the face. Some have a form that is lower by 0.2 to about 2 eV, so such a step can be far too slow. A larger ligand breaks down only by the one or two routes that a rough search with the learned potential PET-MAD found easiest, and takes H in one order. That choice matters: for one Ru precursor, adding other cycles' carbon fragments cut the growth 7 to 600 times, and the precursor's own deposition thousands of times.", "rates": "Harmonic transition-state theory, on the adsorbates' own modes less a saddle's lowest, with those under 50 cm⁻¹ raised to that, and ideal gases with their full entropy. There's no tunnelling, and equivalent paths count once. Diffusion and a molecule's landing in its adsorbed state are assumed to have no barrier. An atom joins or leaves a solid, with no barrier, as a bare adatom. On a flat face a lone one usually lies well above the solid, so the last ligand may leave more easily at a real step or island. A metal atom can also do so with one of the face's O, as at a kink, and in a further run with one halogen. Either can give etching, which may or may not be real. Where DFT's layers of a compound film's own elements, or of Al or Zn, gather into islands, atoms also pass straight between those and the solids, which can speed etching as well as growth, though a step's values are a lone adatom's. Other atoms first have to leave theirs.", "simulation": "Our own mean-field rate equations, with 15 sites a nm² and nothing fitted to measurements, ran from the clean face for up to 100 cycles. Residues can go on building up for thousands, so even a growth that isn't marked as still changing may later fall, or stop. By-products never return, one with a metal, Si or B but no C or H leaves no faster than its vapour pressure in that functional allows (where it isn't also a reactant, and the calculated solids and 100 Pa of O2 can make it up; RPBE's is often many powers of ten above the others', and can give false etching), and the face keeps its structure. In a cycle, residues stay on top and block the face, and a solid that their chemical potentials favour is only noted. The precursor was also run by itself, on the steps that all its cycles on this face share, and once more with its metal's carbides, nitrides, oxides and phosphides free to grow and one atomic layer of the film within reach. Any carbon of its own can also become graphite, with no barrier, in a third such run, and in no other. In those three its own O, and its N except on a nitride, are crowded as its other fragments are. No other solid has a surface of its own, so the model can miss the growth of an oxide that ends a real window. The cycles ended sooner only where they repeated exactly, or were very slow to integrate. Any others are marked as still changing if their deposit varied by over 5% plus 0.005 atoms a nm² in the last 30, unless they swing. A swing's mean can depend on the time steps. Bare foreign adatoms that are under 1e-20 a site name no solid, unless the face also holds islands of them, or bare carbon chains.", "crowding": "A fragment's binding weakens as in DFT's layers of it, or of one with the same two or more atoms other than H, and steeply beyond the densest, which a small cell can make too sharp for a large ligand. Any other, and NH3, is raised by the layer's spreading pressure times its van der Waals footprint, and if it's volatile by at most its binding. Any attraction in DFT's layers is left out, unless single atoms gather into islands. A gas with a calculated vapour pressure counts as volatile above 1e-4 Pa, a sharp switch that can itself start or stop the growth. Only this cycle's own layers lend their curves, so another cycle on this face may crowd the same fragment differently. A molecule that may lie on top of the layer takes almost no room, so one that evaporates slowly can pile up past a layer. A metal complex's saddle is raised as its reactants are, and any other by the mean of its two sides. There are no hydrogen bonds between unlike species, so NH3 and H2O are hindered too much. In 5678 of our rev-vdW-DF2 calculations of a fragment or a saddle in a layer of another, made after this rule was chosen, the mean rise was 0.52 eV, and 0.80 eV by this rule, whose mean error was 0.50 eV (77% of the rises' mean size). 40% of those layers were of O, CO, Cl or F, and 75% on pure metals. A full layer can jam, since a step's products need their whole size in it, which can give a false lack of growth. Growth can be very sensitive to those sizes: making one residue 7% smaller cut one cycle's a hundredfold, and giving fragments that differ only in H their own sizes, in place of one, moved some onsets by over 200 K, in several functionals alike. The model also assumes that H crowds only H, that bare metal atoms crowd only each other, that a co-reactant's own O, N, halogen, Si, B, Al or Zn species crowd only each other (but for O beside a halide or oxide precursor), and that all the rest crowd each other. In DFT's layers those groups do crowd each other. The assumption stands in for a real layer's defects and for reactions on top of it, so the groups' amounts can add up to more than a real face holds. One further run has a single group. Where a layer was calculated in two cells, and its lone fragment binds more strongly in the wider one than in the narrower, that gain is left out, as is any smaller repulsion."}, "checks_against_measurements": ["This model missed our pass mark against published processes (70% of each outcome right, and temperatures within 50 K, better than guessing their median and 75% in order). So did an earlier version, whose cases guided its changes. It ran at its own doses, on flat faces, and is fitted to no case, but wasn't built blind to any. Growth counted, self-limited or not, at any temperature that the paper tried, unless one foreign solid stayed favoured. The figures are rev-vdW-DF2's. Its new cases are too few for a pass. Of 6 processes that grew the metal, it grew it in 3, but all of those are just old cases with one more dose. In 6 that grew an oxide or a nitride, it grew no metal, but nothing else either. For 7 precursors, its temperatures of decomposition were a mean 219 K from the published ones (42% of the absolute temperature; +162 K with its sign), or 120 K (23%; +40 K) if their carbon can become graphite, against 85 K for guessing their median. Many of the published ones are only upper bounds, and one is disputed. On the old cases, which are no test of the changes, it grew the metal in 19 of the 24 that did (RPBE in 4, and rev-vdW-DF2 in 2 if every adsorbate crowds every other), and wrongly in 3 of the 11 that didn't. It was off by 78 K (16%; +58 K) in 18 lowest reported temperatures of growth, against 47 K for guessing, and by 267 K (50%; +255 K) in 8 of decomposition, or 126 K (24%; +37 K) with graphite, against 86 K. Temperatures outside 50 to 650 °C count as those ends, and without graphite 9 of the 15 precursors didn't decompose below 650 °C. Most of the processes that grew the metal burn the ligands of Ru, Rh or Ir, and none confirms the model's growth from a chloride, or of a silicide or an aluminide.", "The model also missed our pass mark on published processes for Co, Cu, Ni, Pt, W and four nitrides, with no silicide or aluminide among them. They were listed beforehand, but the model was then changed after runs on closely related cycles, and a few weren't calculated. In rev-vdW-DF2 it grew the metal in 13 of 15 that did (7 if every adsorbate crowds every other, and 4 in RPBE), though two of those were only a Cu precursor's own decomposition. The count stayed at 13 until more of nitrogen's steps were added, which made it 14, but that came after these results had been seen, so the gain is no test. It grew the metal in just 2 of 12 more that had been set aside as poorer tests. It grew a conducting nitride in 2 of 10 that did, and only from 450 °C. Of 28 that gave an oxide, another nitride or nothing, it wrongly grew the conductor in 11 (4 with that crowding), and nothing in 14. With O₂ or O₃ as the only co-reactant, all 12 processes of Co, Cu, Ni and W really gave oxides, but it gave the metal in 7. It was off by a mean 122 K (23% of the absolute temperature; +89 K with its sign) in 11 lowest reported temperatures of growth, most of all on the nitrides, against 79 K for guessing their median. In 11 temperatures of decomposition, many only bounds and none on Cu or Ni, it was off by 264 K (51%; +264 K), or 135 K (26%; +84 K) with graphite, against 66 K. Those figures count as 650 °C the 2 that didn't grow below that, and the 7 that didn't decompose (1 with graphite).", "Against the tabulated enthalpies of 26 whole reactions of 12 precursors (halides, carbonyls and RuO₄), for each molecule of precursor, the mean absolute error was 1.57 eV (47% of the mean size) in rev-vdW-DF2, 1.59 (47%) in r²SCAN+rVV10, 1.94 (57%) in optB88-vdW and 1.76 (52%) in RPBE. Every one was too far uphill in every method, so the methods' spread doesn't show this error. VASP repeated three of them in all but RPBE, and was a further 0.05 to 0.36 eV uphill (2% to 13% of the error). In rev-vdW-DF2, 93 differences between them of over 0.3 eV (5.1 on average) were 15% off, and 95% had the right sign. So rev-vdW-DF2 missed our pass mark (0.5 eV and 15%). For 3 that burn two precursors' ligands, the mean absolute error was 5.53 eV (8.9% of the mean size) in rev-vdW-DF2, 4.46 (7.1%) in r²SCAN+rVV10, 5.67 (9.1%) in optB88-vdW and 4.88 (7.8%) in RPBE. So rev-vdW-DF2 missed our pass mark (the same).", "Against 15 barriers of small molecules on Ru, Rh, Ir and NiAl, derived from measurements (three are those of functionals that match molecular beams, one of them RPBE), the mean absolute error was 0.41 eV (46% of the mean size) in rev-vdW-DF2, 0.50 (55%) in r²SCAN+rVV10, 0.35 (39%) in optB88-vdW and 0.16 (18%) in RPBE. On average rev-vdW-DF2 put the 7 from the gas 0.56 eV (77%) too low, the 5 splittings on the surface 0.29 eV (31%) too low and the 3 recombinations 0.28 eV (22%) too high. In rev-vdW-DF2, 29 differences between them of over 0.2 eV (0.87 on average) were 58% off, and 86% had the right sign. So rev-vdW-DF2 missed our pass mark (0.2 eV and 25%, with differences under 50% off and 85% right in sign). RPBE met it. Trends between faces are barely tested. No measured case had a halogen, a precursor or a large ligand, or was on Mo or a silicide.", "Against 9 binding energies of H, O and small molecules on Ru, Rh and Ir, derived from measurements, the mean absolute error was 0.33 eV (29% of the mean size) in rev-vdW-DF2, 0.49 (43%) in r²SCAN+rVV10, 0.33 (29%) in optB88-vdW and 0.29 (25%) in RPBE. In rev-vdW-DF2, all of them were too strong. RPBE's error is mostly that of NH₃ and two alkanes, which it binds too weakly or not at all. In rev-vdW-DF2, 7 differences between them of over 0.2 eV (0.61 on average) were 25% off, and 100% had the right sign. So rev-vdW-DF2 missed our pass mark (0.2 eV and 25%, with differences under 50% off and 85% right in sign). Trends between faces are barely tested. No measured case had a halogen, a precursor or a large ligand, or was on Mo or a compound."], "this_network": {"fragments": 59, "steps": {"with a saddle": 79, "with an estimated top": 3}, "layers": 12}, "how_steps_are_given": "Each functional's list is the reaction energy and the barrier (electronic, in eV), and log10 of the rate constant per second at 200, 300 and 400 °C. All are for the bare face, and count from reactants that lie apart, so crowding changes them. A rate is the constant times each reactant's coverage, and a landing's is for one site at its dose's pressure. The bonds and the prefactor are rev-vdW-DF2's, and the prefactor goes with the electronic barrier at 300 °C. The lists of fastest steps rank only scissions, chosen transfers and desorption, and not additions or most other reverse steps, which may be faster.", "cycle": {"simulation": "rev-vdW-DF2's at 375 °C", "outcome": "self-limited growth", "its last cycle's balance for each Ni atom, to two figures, without traces but with side reactions, which an endless supply of gas can make huge": "Ni(EtCp)2(g) + 100 NH3(g) → Ni(s) + 14 HCN(g) + 160 H2(g) + 44 N2(g)", "route": "One closed route along that cycle's net flows, for one unit of Ni. Others run beside it, so its net reaction needn't be the balance. On balance this route takes up no H2.", "net": {"reaction": "Ni(EtCp)2(g) + 14 NH3(g) → Ni(s) + 14 HCN(g) + 23 H2(g)", "electronic energy, and free energy at 200, 300 and 400 °C with each gas at 1 bar, in eV": {"rev-vdW-DF2": [29.83, 10.54, 7.63, 4.66], "r²SCAN+rVV10": [33.57, 14.29, 11.38, 8.41], "optB88-vdW": [28.3, 9.01, 6.11, 3.14], "RPBE": [27.8, 8.52, 5.61, 2.64]}, "agreement": "The functionals agree on the sign at 300 °C, where they differ by up to 5.77 eV, or 75% of its mean size.", "by_other_methods": {"about": "Enthalpy at 298 K, partly from measurement. The gases and the solid's free atoms are in each method, in Gaussians, with rev-vdW-DF2's vibrations. The atoms condense by their elements' measured enthalpies of sublimation (CRC Handbook, 2000), and a compound forms from its elements in rev-vdW-DF2. It has no spin–orbit coupling, whose lowering of a heavy atom would put deposition further downhill. No rate or simulation uses it. Against the tabulated enthalpies of 12 reductions of gaseous halides and oxides by H₂, the mean absolute error was 0.46 eV (20% of the mean size) in ωB97M-V, 0.55 (23%) in ωB97M(2) and 0.35 (15%) in CCSD(T). So ωB97M-V missed our pass mark (0.5 eV and 15%). On the 26 reactions by which the slabs' methods were checked, the mean absolute error was 0.72 eV (21% of the mean size) in ωB97M-V, 0.85 (25%) in ωB97M(2) and 0.32 (9.4%) in CCSD(T). On the 3 that burn ligands, the mean absolute error was 1.68 eV (2.7% of the mean size) in ωB97M-V, 1.68 (2.7%) in ωB97M(2) and 0.32 (2.1%) in CCSD(T) (on the 1 that gave a value). No scored case had Rh or Ir. The double hybrid ωB97M(2) can break down on Ni and Co complexes: it gives 4.0 eV for Ni(CO)4 → Ni + 4 CO, over twice CCSD(T)'s 1.9. No scored case had Co.", "enthalpy_at_25_°C_eV": {"ωB97M-V": 25.42, "ωB97M(2)": 25.09}}}, "doses": [{"dose": "Ni(EtCp)2", "sum": "Ni(EtCp)2(g) → Ni(s) + 14/5 CCHCHCHC* + 24/5 H2(g)", "steps": [{"step": "Ni(EtCp)2(g) → Ni(EtCp)2*", "rev-vdW-DF2": [-2.01, 0.0, 3.7, 3.7, 3.6], "r²SCAN+rVV10": [-1.93, 0.0, 3.7, 3.7, 3.6], "optB88-vdW": [-2.01, 0.0, 3.7, 3.7, 3.6], "RPBE": [0.13, 0.13, -4.0, -3.6, -3.4]}, {"step": "Ni(EtCp)2* → Ni(cyclo[C(CHCH3)CHCHCHCH])(EtCp)* + H*", "rev-vdW-DF2": [-1.76, 0.45, 9.6, 10.2, 10.7], "r²SCAN+rVV10": [-1.85, 0.47, 9.5, 10.1, 10.6], "optB88-vdW": [-1.5, 0.59, 8.2, 9.1, 9.7], "RPBE": [-0.08, 0.79, 6.1, 7.3, 8.2], "bonds_at_the_saddle": "C–H 1.46 Å", "log10_prefactor": 14.2}, {"step": "Ni(cyclo[C(CHCH3)CHCHCHCH])(EtCp)* → Ni(EtCp)* + cyclo[C(CHCH3)CHCHCHCH]*", "rev-vdW-DF2": [-0.31, 8.8, 9.6, 10.2], "r²SCAN+rVV10": [-0.16, 0.47, 7.8, 8.8, 9.5], "optB88-vdW": [-0.51, 0.21, 10.7, 11.1, 11.5], "RPBE": [-1.31, 0.09, 11.9, 12.1, 12.3], "bonds_at_the_saddle": "Ni–C 2.59 Å", "log10_prefactor": 13.0}, {"step": "Ni(EtCp)* → Ni* + (EtCp)*", "note": "Its top is the highest of several saddles.", "rev-vdW-DF2": [0.25, 0.63, 6.3, 7.3, 8.1], "r²SCAN+rVV10": [0.35, 0.67, 5.9, 6.9, 7.7], "optB88-vdW": [0.36, 0.71, 5.4, 6.6, 7.4], "RPBE": [0.85, 1.39, -1.8, 0.6, 2.4], "bonds_at_the_saddle": "Ni–C 2.78 Å", "log10_prefactor": 12.9}, {"step": "(EtCp)* → cyclo[C(CHCH3)CHCHCHCH]* + H*", "rev-vdW-DF2": [-0.3, 0.35, 10.4, 10.8, 11.1], "r²SCAN+rVV10": [-0.27, 0.36, 10.3, 10.7, 11.0], "optB88-vdW": [-0.25, 0.43, 9.5, 10.1, 10.5], "RPBE": [0.04, 0.65, 7.2, 8.2, 8.8], "bonds_at_the_saddle": "C–H 1.45 Å", "log10_prefactor": 13.9}, {"step": "cyclo[C(CHCH3)CHCHCHCH]* → cyclo[C(CHCH2)CHCHCHCH]* + H*", "times": "2", "rev-vdW-DF2": [-0.19, 0.54, 8.6, 9.3, 9.9], "r²SCAN+rVV10": [0.45, 9.5, 10.1, 10.6], "optB88-vdW": [-0.06, 0.68, 7.0, 8.1, 8.8], "RPBE": [0.11, 0.76, 6.2, 7.4, 8.2], "bonds_at_the_saddle": "C–H 1.42 Å", "log10_prefactor": 14.1}, {"step": "cyclo[C(CHCH2)CHCHCHCH]* → cyclo[C(CHCH)CHCHCHCH]* + H*", "times": "2", "rev-vdW-DF2": [-0.01, 0.61, 7.6, 8.6, 9.3], "r²SCAN+rVV10": [-0.03, 0.65, 7.2, 8.2, 8.9], "optB88-vdW": [0.05, 0.68, 6.9, 8.0, 8.7], "RPBE": [0.09, 0.71, 6.6, 7.7, 8.5], "bonds_at_the_saddle": "C–H 1.73 Å", "log10_prefactor": 14.0}, {"step": "cyclo[C(CHCH)CHCHCHCH]* → cyclo[C(CHC)CHCHCHCH]* + H*", "times": "2", "rev-vdW-DF2": [-0.04, 0.58, 8.1, 9.0, 9.6], "r²SCAN+rVV10": [0.05, 0.62, 7.6, 8.6, 9.3], "optB88-vdW": [-0.01, 0.61, 7.7, 8.7, 9.4], "RPBE": [0.02, 0.64, 7.4, 8.4, 9.2], "bonds_at_the_saddle": "C–H 1.77 Å", "log10_prefactor": 14.1}, {"step": "cyclo[C(CHC)CHCHCHCH]* → CHCHCHCHCCHC*", "times": "2", "rev-vdW-DF2": [0.61, 0.86, 4.5, 6.0, 7.1], "r²SCAN+rVV10": [0.55, 0.95, 3.5, 5.2, 6.4], "optB88-vdW": [0.67, 0.94, 3.7, 5.4, 6.5], "RPBE": [0.71, 0.96, 3.5, 5.2, 6.4], "bonds_at_the_saddle": "C–C 2.02 Å", "log10_prefactor": 13.6}, {"step": "CHCHCHCHCCHC* → CCHCHCHCCHC* + H*", "times": "2", "rev-vdW-DF2": [-0.1, 0.5, 8.9, 9.7, 10.3], "r²SCAN+rVV10": [-0.09, 0.49, 8.9, 9.7, 10.3], "optB88-vdW": [-0.1, 0.52, 8.6, 9.5, 10.1], "RPBE": [-0.09, 0.53, 8.5, 9.4, 10.0], "bonds_at_the_saddle": "C–H 1.70 Å", "log10_prefactor": 14.1}, {"step": "CCHCHCHCCHC* → CCHCHCHC* + CHC*", "times": "2", "rev-vdW-DF2": [-0.25, 0.89, 4.8, 6.4, 7.5], "r²SCAN+rVV10": [-0.1, 1.02, 3.4, 5.2, 6.5], "optB88-vdW": [-0.3, 0.86, 5.1, 6.7, 7.7], "RPBE": [-0.55, 0.64, 7.4, 8.5, 9.3], "bonds_at_the_saddle": "C–C 1.98 Å", "log10_prefactor": 14.2}, {"step": "CHC* → CH* + C*", "times": "2/5", "rev-vdW-DF2": [0.44, 1.3, -0.6, 1.7, 3.4], "r²SCAN+rVV10": [0.66, 1.51, -2.8, -0.1, 1.8], "optB88-vdW": [0.42, 1.31, -0.7, 1.6, 3.3], "RPBE": [0.5, 1.35, -1.1, 1.3, 3.1], "bonds_at_the_saddle": "C–C 1.96 Å", "log10_prefactor": 13.2}, {"step": "CH* → C* + H*", "times": "2/5", "rev-vdW-DF2": [0.43, 1.3, 0.7, 3.0, 4.5], "r²SCAN+rVV10": [0.42, 1.27, 1.0, 3.2, 4.7], "optB88-vdW": [0.48, 1.36, 0.1, 2.5, 4.1], "RPBE": [0.58, 1.43, -0.7, 1.8, 3.5], "bonds_at_the_saddle": "C–H 1.73 Å", "log10_prefactor": 14.4}, {"step": "CHC* + C* → CCHC*", "times": "4/5", "rev-vdW-DF2": [-0.23, 1.04, 2.1, 4.0, 5.4], "r²SCAN+rVV10": [-0.21, 0.98, 2.7, 4.5, 5.8], "optB88-vdW": [-0.25, 1.03, 2.1, 4.1, 5.4], "RPBE": [-0.34, 0.99, 2.5, 4.4, 5.7], "bonds_at_the_saddle": "C–C 2.03 Å", "log10_prefactor": 13.1}, {"step": "CCHC* + CHC* → CCHCCHC*", "times": "4/5", "rev-vdW-DF2": [-0.48, 0.99, 2.5, 4.4, 5.7], "r²SCAN+rVV10": [-0.52, 1.02, 2.3, 4.2, 5.5], "optB88-vdW": [-0.52, 0.96, 2.9, 4.7, 6.0], "RPBE": [-0.51, 1.02, 2.2, 4.1, 5.5], "bonds_at_the_saddle": "C–C 2.15 Å", "log10_prefactor": 13.1}, {"step": "CCHCCHC* + H* → CCHCHCHC*", "times": "4/5", "rev-vdW-DF2": [-0.67, 0.56, 7.3, 8.4, 9.1], "r²SCAN+rVV10": [-0.57, 0.55, 7.4, 8.4, 9.2], "optB88-vdW": [-0.84, 0.58, 7.1, 8.2, 8.9], "RPBE": [-1.11, 0.56, 7.3, 8.3, 9.1], "bonds_at_the_saddle": "C–H 1.69 Å", "log10_prefactor": 13.3}, {"step": "2 H* → H2*, with no saddle by assumption", "times": "24/5", "note": "Many starts of H2* fell apart as they relaxed on the learned potential PET-MAD, so the simulation lets it split and rejoin with no saddle, beside any path that has one. DFT didn't test that.", "reaction_energy_eV": {"rev-vdW-DF2": 0.82, "r²SCAN+rVV10": 0.85, "optB88-vdW": 0.79, "RPBE": 0.76}}, {"step": "H2* → H2(g)", "times": "24/5", "rev-vdW-DF2": [0.26, 0.26, 11.8, 12.2, 12.4], "r²SCAN+rVV10": [0.35, 0.35, 10.9, 11.4, 11.7], "optB88-vdW": [0.2, 0.2, 12.5, 12.7, 12.9], "RPBE": [0.0, 0.0, 13.0, 13.1, 13.1], "log10_prefactor": 14.4}, {"step": "Ni* → Ni(s)", "reaction_energy_eV": {"rev-vdW-DF2": -1.17, "r²SCAN+rVV10": -1.26, "optB88-vdW": -1.11, "RPBE": -1.05}}]}, {"dose": "NH3", "sum": "14/5 CCHCHCHC* + 14 NH3(g) → 14 HCN(g) + 91/5 H2(g)", "steps": [{"step": "CCHCHCHC* → CCHCCHC* + H*", "times": "14/5", "rev-vdW-DF2": [0.67, 1.23, 1.3, 3.4, 4.8], "r²SCAN+rVV10": [0.57, 1.12, 2.5, 4.3, 5.6], "optB88-vdW": [0.84, 1.42, -0.7, 1.6, 3.3], "RPBE": [1.11, 1.68, -3.4, -0.6, 1.4], "bonds_at_the_saddle": "C–H 1.69 Å", "log10_prefactor": 14.2}, {"step": "CCHCCHC* → CCHC* + CHC*", "times": "14/5", "rev-vdW-DF2": [0.48, 1.47, -1.6, 1.1, 3.0], "r²SCAN+rVV10": [0.52, 1.54, -2.3, 0.5, 2.5], "optB88-vdW": [0.52, 1.48, -1.6, 1.1, 2.9], "RPBE": [0.51, 1.53, -2.2, 0.6, 2.6], "bonds_at_the_saddle": "C–C 2.15 Å", "log10_prefactor": 14.0}, {"step": "CCHC* → CHC* + C*", "times": "14/5", "rev-vdW-DF2": [0.23, 1.26, 0.3, 2.6, 4.2], "r²SCAN+rVV10": [0.21, 1.19, 1.1, 3.3, 4.8], "optB88-vdW": [0.25, 1.28, 0.1, 2.5, 4.1], "RPBE": [0.34, 1.33, -0.3, 2.1, 3.8], "bonds_at_the_saddle": "C–C 2.03 Å", "log10_prefactor": 13.8}, {"step": "NH3(g) → NH3*", "times": "14", "rev-vdW-DF2": [-0.98, 0.0, 5.3, 5.2, 5.2], "r²SCAN+rVV10": [-1.05, 0.0, 5.3, 5.2, 5.2], "optB88-vdW": [-0.99, 0.0, 5.3, 5.2, 5.2], "RPBE": [-0.47, 0.0, 5.3, 5.2, 5.2]}, {"step": "CHC* → CH* + C*", "times": "28/5", "values": "as above"}, {"step": "CH* → C* + H*", "times": "28/5", "values": "as above"}, {"step": "NH3* + N* → NH2* + NH*", "times": "14", "rev-vdW-DF2": [-0.27, 0.93, 3.7, 5.1, 6.2], "r²SCAN+rVV10": [-0.42, 0.9, 4.0, 5.3, 6.3], "optB88-vdW": [-0.25, 0.94, 3.6, 5.1, 6.1], "RPBE": [-0.13, 0.98, 3.1, 4.7, 5.7], "bonds_at_the_saddle": "N–H 1.16 Å, N–H 1.55 Å", "log10_prefactor": 13.3}, {"step": "NH2* → NH* + H*", "times": "14", "rev-vdW-DF2": [0.74, 7.2, 8.2, 9.0], "r²SCAN+rVV10": [-0.31, 0.8, 6.5, 7.7, 8.5], "optB88-vdW": [-0.32, 0.82, 6.3, 7.5, 8.3], "RPBE": [-0.23, 0.87, 5.7, 7.0, 8.0], "bonds_at_the_saddle": "N–H 1.36 Å", "log10_prefactor": 14.7}, {"step": "NH* → H* + N*", "times": "28", "rev-vdW-DF2": [0.29, 1.37, 0.8, 3.1, 4.7], "r²SCAN+rVV10": [0.36, 1.47, -0.3, 2.2, 3.9], "optB88-vdW": [0.32, 1.43, 0.2, 2.6, 4.3], "RPBE": [0.35, 1.4, 0.5, 2.8, 4.4], "bonds_at_the_saddle": "N–H 1.39 Å", "log10_prefactor": 15.1}, {"step": "C* + N* → CN*", "times": "14", "rev-vdW-DF2": [-0.42, 1.44, -1.7, 1.0, 2.8], "r²SCAN+rVV10": [-0.78, 1.46, -1.9, 0.7, 2.6], "optB88-vdW": [-0.45, 1.45, -1.8, 0.9, 2.7], "RPBE": [-0.55, 1.4, -1.2, 1.3, 3.1], "bonds_at_the_saddle": "C–N 1.88 Å", "log10_prefactor": 13.6}, {"step": "CN* + H* → HCN*", "times": "14", "rev-vdW-DF2": [-0.07, 1.0, 3.3, 5.2, 6.5], "r²SCAN+rVV10": [0.06, 1.1, 2.3, 4.3, 5.7], "optB88-vdW": [-0.07, 1.02, 3.1, 5.0, 6.3], "RPBE": [-0.09, 1.0, 3.3, 5.2, 6.5], "bonds_at_the_saddle": "C–H 1.66 Å", "log10_prefactor": 13.9}, {"step": "HCN* → HCN(g)", "times": "14", "rev-vdW-DF2": [1.7, 1.7, -0.9, 2.2, 4.3], "r²SCAN+rVV10": [1.92, 1.92, -3.2, 0.3, 2.7], "optB88-vdW": [1.55, 1.55, 0.7, 3.5, 5.4], "RPBE": [0.83, 0.83, 8.3, 9.8, 10.8], "log10_prefactor": 17.1}, {"step": "2 H* → H2*, with no saddle by assumption", "times": "91/5", "values": "as above"}, {"step": "H2* → H2(g)", "times": "91/5", "values": "as above"}]}]}, "competing_reactions": {"fastest_steps_of_each_reactant_and_ligand": {"Ni(EtCp)2*": [{"step": "Ni(EtCp)2* → Ni(cyclo[C(CHCH3)CHCHCHCH])(EtCp)* + H*", "values": "as above"}, {"step": "Ni(EtCp)2* + H* → Ni(EtCp)* + EtCpH*", "note": "Its top isn't a converged saddle, but is held where a learned potential's was.", "rev-vdW-DF2": [-1.13, 9.0, 9.7, 10.2], "r²SCAN+rVV10": [-1.09, 0.27, 10.2, 10.7, 11.0], "optB88-vdW": [-1.18, 0.39, 8.9, 9.6, 10.1], "RPBE": [-0.79, 0.63, 6.4, 7.5, 8.3], "log10_prefactor": 13.1}, {"step": "Ni(EtCp)2* → Ni(EtCp)* + (EtCp)*", "note": "Its top isn't a converged saddle, but is held where a learned potential's was.", "rev-vdW-DF2": [-1.78, 0.51, 7.3, 8.1, 8.7], "r²SCAN+rVV10": [-1.74, 0.47, 7.8, 8.5, 9.0], "optB88-vdW": [-1.75, 0.6, 6.3, 7.3, 8.0], "RPBE": [-1.42, 1.02, 1.9, 3.7, 4.9], "log10_prefactor": 12.6}, {"step": "Ni(EtCp)2* → Ni(EtCp)2(g)", "rev-vdW-DF2": [2.01, 2.01, -2.1, 1.6, 4.1], "r²SCAN+rVV10": [1.93, 1.93, -1.3, 2.2, 4.7], "optB88-vdW": [2.01, 2.01, -2.2, 1.5, 4.1], "RPBE": [-0.13, 0.0, 13.0, 13.1, 13.1], "log10_prefactor": 19.2}], "NH3*": [{"step": "NH3* → NH3(g)", "rev-vdW-DF2": [0.98, 0.98, 5.8, 7.3, 8.4], "r²SCAN+rVV10": [1.05, 1.05, 5.0, 6.7, 7.9], "optB88-vdW": [0.99, 0.99, 5.7, 7.3, 8.4], "RPBE": [0.47, 0.47, 11.1, 11.8, 12.2], "log10_prefactor": 15.9}, {"step": "NH3* + N* → NH2* + NH*", "values": "as above"}, {"step": "NH3* + NH* → 2 NH2*", "rev-vdW-DF2": [0.4, 1.18, 1.1, 3.0, 4.4], "r²SCAN+rVV10": [0.25, 1.05, 2.5, 4.2, 5.4], "optB88-vdW": [0.39, 1.19, 1.1, 3.0, 4.4], "RPBE": [0.45, 1.22, 0.8, 2.7, 4.1], "bonds_at_the_saddle": "N–H 1.16 Å, H–N 1.51 Å", "log10_prefactor": 13.4}, {"step": "NH3* → NH2* + H*", "rev-vdW-DF2": [0.02, 1.26, 0.5, 2.5, 4.0], "r²SCAN+rVV10": [-0.06, 1.28, 0.3, 2.4, 3.9], "optB88-vdW": [0.07, 1.32, -0.2, 2.0, 3.5], "RPBE": [0.22, 1.45, -1.5, 0.9, 2.6], "bonds_at_the_saddle": "N–H 1.50 Å", "log10_prefactor": 13.6}], "H2*": [{"step": "H2* → 2 H*", "rev-vdW-DF2": [-0.82, 0.07, 13.0, 13.1, 13.1], "r²SCAN+rVV10": [-0.85, 0.07, 13.0, 13.1, 13.1], "optB88-vdW": [-0.79, 0.1, 12.8, 12.9, 12.9], "RPBE": [-0.76, 0.09, 12.9, 13.0, 13.0], "bonds_at_the_saddle": "H–H 1.13 Å", "log10_prefactor": 13.7}, {"step": "H2* → H2(g)", "values": "as above"}], "(EtCp)*": [{"step": "(EtCp)* → cyclo[C(CHCH3)CHCHCHCH]* + H*", "values": "as above"}]}, "the_precursor_alone": {"about": "One dose and purge of the precursor on the clean face at 400 °C, in rev-vdW-DF2's simulation.", "gases_given_off_less_taken_up_per_nm2": {"H2(g)": 8.6, "Ni(EtCp)2(g)": -1.8}, "left_on_each_nm2": {"CCHCHCHC*": 4.9, "CCHCCHC*": 0.082}, "one_of_its_routes": "Ni(EtCp)2(g) → Ni(s) + 14/5 CCHCHCHC* + 24/5 H2(g)", "steps": [{"step": "Ni(EtCp)2(g) → Ni(EtCp)2*", "values": "as above"}, {"step": "Ni(EtCp)2* → Ni(cyclo[C(CHCH3)CHCHCHCH])(EtCp)* + H*", "values": "as above"}, {"step": "Ni(cyclo[C(CHCH3)CHCHCHCH])(EtCp)* → Ni(EtCp)* + cyclo[C(CHCH3)CHCHCHCH]*", "values": "as above"}, {"step": "Ni(EtCp)* → Ni* + (EtCp)*", "values": "as above"}, {"step": "(EtCp)* → cyclo[C(CHCH3)CHCHCHCH]* + H*", "values": "as above"}, {"step": "cyclo[C(CHCH3)CHCHCHCH]* → cyclo[C(CHCH2)CHCHCHCH]* + H*", "times": "2", "values": "as above"}, {"step": "cyclo[C(CHCH2)CHCHCHCH]* → cyclo[C(CHCH)CHCHCHCH]* + H*", "times": "2", "values": "as above"}, {"step": "cyclo[C(CHCH)CHCHCHCH]* → cyclo[C(CHC)CHCHCHCH]* + H*", "times": "2", "values": "as above"}, {"step": "cyclo[C(CHC)CHCHCHCH]* → CHCHCHCHCCHC*", "times": "2", "values": "as above"}, {"step": "CHCHCHCHCCHC* → CCHCHCHCCHC* + H*", "times": "2", "values": "as above"}, {"step": "CCHCHCHCCHC* → CCHCHCHC* + CHC*", "times": "2", "values": "as above"}, {"step": "CHC* → CH* + C*", "times": "2/5", "values": "as above"}, {"step": "CH* → C* + H*", "times": "2/5", "values": "as above"}, {"step": "CHC* + C* → CCHC*", "times": "4/5", "values": "as above"}, {"step": "CCHC* + CHC* → CCHCCHC*", "times": "4/5", "values": "as above"}, {"step": "CCHCCHC* + H* → CCHCHCHC*", "times": "4/5", "values": "as above"}, {"step": "2 H* → H2*, with no saddle by assumption", "times": "24/5", "values": "as above"}, {"step": "H2* → H2(g)", "times": "24/5", "values": "as above"}, {"step": "Ni* → Ni(s)", "values": "as above"}]}, "by_thermodynamics": {"about": "Each reactant's most favourable overall reaction by itself or with the film, whatever its rate, among the calculated solids and this network's gases, by rev-vdW-DF2's free energy at 300 °C.", "Ni(EtCp)2": {"reaction": "Ni(EtCp)2(g) → Ni(s) + 19/2 C(s) + 9/2 CH4(g)", "electronic energy, and free energy at 200, 300 and 400 °C with each gas at 1 bar, in eV": {"rev-vdW-DF2": [-5.77, -7.82, -8.19, -8.54], "r²SCAN+rVV10": [-5.61, -7.66, -8.03, -8.39], "optB88-vdW": [-5.9, -7.95, -8.33, -8.68], "RPBE": [-4.84, -6.89, -7.26, -7.62]}, "agreement": "The functionals agree on the sign at 300 °C, where they differ by up to 1.07 eV, or 13% of its mean size."}, "NH3": {"reaction": "NH3(g) → 3/2 H2(g) + 1/2 N2(g)", "electronic energy, and free energy at 200, 300 and 400 °C with each gas at 1 bar, in eV": {"rev-vdW-DF2": [0.84, -0.01, -0.12, -0.24], "r²SCAN+rVV10": [0.99, 0.14, 0.03, -0.09], "optB88-vdW": [0.77, -0.08, -0.19, -0.31], "RPBE": [0.8, -0.05, -0.16, -0.28]}, "agreement": "The functionals disagree on the sign at 300 °C, where they differ by up to 0.22 eV, or 176% of its mean size."}, "H2": "none"}, "decomposition_in_the_gas": {"method": "Single points in Gaussian bases in our DFT code, on PBE0-D3(BJ) structures, for the single steps that a search with the learned potential OrbMol-v2 found likeliest. Saddles have transition-state theory's rates, and bonds that break without one a ceiling, from rejoining at every collision. The rates are for 10 Pa of the vapour in 100 Pa of N2, and are forward ones alone, so less is lost where the products rejoin. Surfaces, chains and routes of several steps aren't counted, and can be far faster. Against 5 measured rates of silanes' and aluminium alkyls' eliminations at high pressure, the rates were off by a mean factor of 18.1 in ωB97M-V, 19.8 in PBE0-D3(BJ) and 86.0 in r²SCAN-D4. As free-energy barriers, in ωB97M-V, 8 differences between them of over 0.2 eV (0.68 on average) were 29% off, and 100% had the right sign. So ωB97M-V missed our pass mark (tenfold, with differences under 50% off and 85% right in sign). No transition metal's rate was checked, nor the slowing at low pressure. These rates aren't in the simulation.", "Ni(EtCp)2": {"fastest_at_400_°C": "Ni(EtCp)2 → NiH(EtCp) + cyclo[C(CHCH3)CHCHCHCH]", "log10 of a ceiling on the calculated channels' forward rate per second at 200, 300 and 400 °C": {"ωB97M-V": [-12.8, -8.1, -4.6], "PBE0-D3(BJ)": [-11.4, -7.0, -3.7], "r²SCAN-D4": [-8.5, -4.0, -0.8], "ωB97M(2)": [-11.2, -6.0, -2.4]}}, "NH3": {"fastest_at_400_°C": "NH3 → NH2 + H", "log10 of a ceiling on the calculated channels' forward rate per second at 200, 300 and 400 °C": {"ωB97M-V": [-38.2, -29.6, -23.6], "PBE0-D3(BJ)": [-36.8, -28.6, -22.7], "r²SCAN-D4": [-36.3, -28.1, -22.3], "ωB97M(2)": [-38.4, -29.8, -23.8], "CCSD(T)": [-37.9, -29.4, -23.5]}}, "H2": {"fastest_at_400_°C": "H2 → 2 H", "log10 of a ceiling on the calculated channels' forward rate per second at 200, 300 and 400 °C": {"ωB97M-V": [-39.8, -31.6, -25.8], "PBE0-D3(BJ)": [-38.0, -30.1, -24.5], "r²SCAN-D4": [-39.4, -31.3, -25.6], "ωB97M(2)": [-39.8, -31.6, -25.8], "CCSD(T)": [-40.2, -31.9, -26.1]}}}}, "simulated_growth": {"about": "Simulated every 25 °C. Growth is the metal's atoms a nm² in the last cycle, and counts from 0.15. It's unlimited, as in chemical vapour deposition, if it's over 30 or if a dose of the precursor by itself still deposits over a quarter as much after 200 to 1,900 s of it, on the shared steps, which lack any traps or routes that this cycle's add. That deposit may then still be changing, by tenfold or more. What one reactant deposits otherwise is named at about that share, and etching is a net loss of the metal. Such rates assume an endless supply of gas. Self-limited growth needn't be saturated, since the cycle may clear the residues that stop a reactant by itself. A window is where growth is self-limited, the metal's share of the deposit is within 9 at.% of the film's, the precursor doesn't go on depositing with its residues, and no foreign solid is named. One is named only if it's favoured at the end of every dose (in unlimited growth, of the precursor's), among the elements and the incomplete set of compounds, nearly all binary, that were calculated. The face also has to hold over one atom a nm² of each of its foreign elements, even if only in whole ligands, so a solid may be favoured within a window too. Of several, the one that gains most for each of its atoms is named, though another may be more stable. Where the cycles swing, and no solid passes that test in all of them, one that passes it in over half of them is named. All four functionals put every checked deposition from a halide, a carbonyl or RuO4 too far uphill, by about half of its enthalpy's mean size, so a lack of growth, or etching, may be false even where they agree.", "doubt": "The precursor's carbon has no sink in the model's main runs, so any that stays shuts the face, and limits the growth by assumption. A lack of deposition by the precursor alone, or a window's upper end, is therefore no sign that it's stable. In the other limit, if its carbon can also become graphite with no barrier, which may be too easy, the precursor alone first goes on depositing at 350 °C in rev-vdW-DF2. Only bare C atoms and chains become graphite, so any other fragments can jam the face, and delay that by over 100 K. Whether rev-vdW-DF2 has a window rests on which adsorbates are assumed to crowd each other.", "rev-vdW-DF2": {"outcomes": {"50 °C": "no growth of Ni", "75 to 125 °C": "no growth of Ni, with solid C favoured", "150 to 275 °C": "no growth of Ni", "300 °C": "no growth of Ni, with solid C favoured", "325 °C": "no growth of Ni", "350 to 650 °C": "self-limited growth"}, "°C": [100, 150, 200, 250, 300, 350, 400], "Ni in a cycle": [0, 0, 0, 0, 0, 1.8, 1.8], "Ni from the precursor alone, with no sink for its carbon": [0, 0, 0, 0, 0, 0, 0], "Ni from the precursor alone, if its residues can form solids, and its carbon graphite, with no barrier": [0, 0, 0, 0, 0, 2.5, 3.4], "C left in broken ligands by its first dose": [21, 21, 20, 25, 25, 25, 25], "at_325_°C_where_the_cycles_give_no_growth": {"left_on_each_nm2": {"CCHCHCHC*": 5.0, "N*": 0.95}, "most_limiting_step": "H2* → H2(g), in the dose and purge of NH3. Its barrier on the bare face is 0.26 eV. Made ten times faster both ways, it raises the growth a few cycles later from 0.0027 to 0.85, the most of 32 tried that pile up no residue. Over the last 20 of 200 more cycles the mean growth is 0.85 with that haste, and 0.0027 without."}}, "r²SCAN+rVV10": {"outcomes": {"50 to 325 °C": "no growth of Ni", "350 to 650 °C": "self-limited growth"}, "°C": [100, 150, 200, 250, 300, 350, 400], "Ni in a cycle": [0, 0, 0, 0, 0, 0.43, 1.8], "Ni from the precursor alone, with no sink for its carbon": [0, 0, 0, 0, 0, 0, 0], "Ni from the precursor alone, if its residues can form solids, and its carbon graphite, with no barrier": [0, 0, 0, 0, 0, 2.5, 4.6], "C left in broken ligands by its first dose": [21, 21, 21, 25, 25, 25, 24], "at_325_°C_where_the_cycles_give_no_growth": {"left_on_each_nm2": {"CCHCHCHC*": 4.5, "CCHCCHC*": 0.27, "C2*": 0.093}, "most_limiting_step": "HCN* → HCN(g), in the dose and purge of NH3. Its barrier on the bare face is 1.92 eV. Made ten times faster both ways, it raises the growth a few cycles later from 0.056 to 0.17, the most of 33 tried that pile up no residue. Over the last 20 of 200 more cycles the mean growth is 0.17 with that haste, and 0.056 without."}}, "optB88-vdW": {"outcomes": {"50 °C": "no growth of Ni", "75 to 125 °C": "no growth of Ni, with solid C favoured", "150 to 275 °C": "no growth of Ni", "300 °C": "no growth of Ni, with solid C favoured", "325 °C": "no growth of Ni", "350 °C": "self-limited growth, with solid C favoured", "375 to 650 °C": "self-limited growth"}, "°C": [100, 150, 200, 250, 300, 350, 400], "Ni in a cycle": [0.0061, 0, 0, 0, 0, 0.86, 1.8], "Ni from the precursor alone, with no sink for its carbon": [0, 0, 0, 0, 0, 0, 0], "Ni from the precursor alone, if its residues can form solids, and its carbon graphite, with no barrier": [0, 0, 0, 0, 0, 2.5, 2.8], "still_changing_in_the_last_cycle": "75 °C", "where_the_layer_swings_from_cycle_to_cycle_so_that_the_last_ones'_mean_is_given": "350 °C", "C left in broken ligands by its first dose": [21, 20, 19, 25, 25, 25, 25], "at_325_°C_where_the_cycles_give_no_growth": {"left_on_each_nm2": {"CCHCHCHC*": 5.0, "N*": 1.0}, "most_limiting_step": "Ni(EtCp)2* → Ni(cyclo[C(CHCH3)CHCHCHCH])(EtCp)* + H*, in the dose and purge of Ni(EtCp)2. Its barrier on the bare face is 0.59 eV. Made ten times faster both ways, it raises the growth a few cycles later from 0.0018 to 0.0051, the most of 38 tried that pile up no residue. Over the last 20 of 200 more cycles the mean growth is 0.0051 with that haste, and 0.0018 without."}}, "RPBE": {"outcomes": {"50 to 650 °C": "no growth of Ni"}, "°C": [100, 150, 200, 250, 300, 350, 400], "Ni in a cycle": [0, 0, 0, 0, 0, 0, 0], "Ni from the precursor alone, with no sink for its carbon": [0, 0, 0, 0, 0, 0, 0], "Ni from the precursor alone, if its residues can form solids, and its carbon graphite, with no barrier": [0, 0, 0, 0, 0, 0, 0], "C left in broken ligands by its first dose": [0, 0, 0, 0, 0, 0, 0], "at_400_°C_where_the_cycles_give_no_growth": {"left_on_each_nm2": {"N*": 0.092}, "most_limiting_step": "Ni(EtCp)2* → Ni(cyclo[C(CHCH3)CHCHCHCH])(EtCp)* + H*, in the dose and purge of Ni(EtCp)2. Its barrier on the bare face is 0.79 eV. Made ten times faster both ways, it raises the growth a few cycles later from 1.4e-07 to 1.5e-06, the most of 21 tried that pile up no residue. Over the last 20 of 200 more cycles the mean growth is 1.5e-06 with that haste, and 1.4e-07 without."}}, "rev-vdW-DF2, if every adsorbate crowds every other": {"50 to 75 °C": "self-limited growth, with solid C favoured", "100 to 400 °C": "no growth of Ni, with solid C favoured", "425 to 650 °C": "self-limited growth"}}, "one_simulated_cycle": {"about": "Cycle 3 of rev-vdW-DF2's simulation at 375 °C, on each nm². Only the largest amounts are given.", "doses": [{"dose": "Ni(EtCp)2", "gases_given_off_less_taken_up": {"H2(g)": 8.6, "Ni(EtCp)2(g)": -1.8}, "left_after_its_purge": {"CCHCHCHC*": 4.9, "N*": 0.21, "CCHCCHC*": 0.052}}, {"dose": "NH3", "gases_given_off_less_taken_up": {"H2(g)": 280, "NH3(g)": -190, "N2(g)": 79, "HCN(g)": 25}, "left_after_its_purge": {"N*": 3.9}}, {"dose": "H2", "gases_given_off_less_taken_up": {"H2(g)": -5.4, "NH3(g)": 3.6}, "left_after_its_purge": {"N*": 0.22}}]}, "simulated_window_up_to_400_°C": {"rev-vdW-DF2": "350 to 400 °C", "r²SCAN+rVV10": "350 to 400 °C", "optB88-vdW": "375 to 400 °C", "RPBE": "none", "agreement": "The functionals disagree on whether there is one.", "rev-vdW-DF2, if every adsorbate crowds every other": "none", "what the precursor's own deposition leaves of each window if its carbon can also become graphite with no barrier": {"rev-vdW-DF2": "none", "r²SCAN+rVV10": "none", "optB88-vdW": "none"}, "caveat": "Within rev-vdW-DF2's window, a long dose of the precursor by itself favours solid C. It might go on decomposing on that solid, which the model can't show, so a real window may end far lower.", "solids_within_a_cycle": "At 375 °C rev-vdW-DF2 favours solid C after Ni(EtCp)2, by 0.98 eV an atom; and Ni3N (which is unstable to its elements at 300 °C, and so stands for an impure film) after NH3, by 0.04 eV an atom. The model keeps such atoms on top, for another dose to remove, so a real film may be less pure, or that solid.", "self-limited growth, without the window's other conditions": {"rev-vdW-DF2": "350 to 400 °C", "r²SCAN+rVV10": "350 to 400 °C", "optB88-vdW": "350 to 400 °C", "RPBE": "none"}}}